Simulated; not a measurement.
{"formula": "SrSeO3", "space_group": "P2_1/m", "property": "point defect", "of": {"defect": "O vacancy", "site": ["O", "2e", 0.8275, 0.25, 0.8899]}, "method": {"name": "HSE06 supercell at one k-point, with the atoms held where r²SCAN left them after a search in PBEsol, and corrected for its size", "program": "VASP 6.6.1, with our DFT code for the band gap and the permittivities, and pydefect 0.10.1 for the correction", "known_error": "Seven anion vacancies' levels were 0.5 eV from measured ones on average."}, "notes": ["The remaining notes are on the crystal's structure and ground state.", "The gap in r²SCAN is typically 20 to 30% too narrow, by our tests."], "caution": "Some of these results are doubtful; see the notes after them.", "values": {"host_band_gap_eV": 5.15, "stable_charges": null, "transition_levels": [{"charges": "+2/+1", "above_valence_band_eV": 1.57, "below_conduction_band_eV": 3.58}, {"charges": "+1/0", "above_valence_band_eV": 1.96, "below_conduction_band_eV": 3.19}, {"charges": "0/-2", "above_valence_band_eV": null, "below_conduction_band_eV": null}]}, "structure": {"cell": {"a": 4.469, "b": 5.476, "c": 6.55, "beta": 107.23}, "sites": [["Sr", "2e", 0.1563, 0.25, 0.2997], ["Se", "2e", 0.4326, 0.25, 0.8422], ["O", "2e", 0.8275, 0.25, 0.8899], ["O", "4f", 0.3222, 0.0103, 0.6708]], "relaxed_in": "r²SCAN", "starting_structure": "a measured one from the Crystallography Open Database"}, "ground_state": {"method": "r²SCAN", "program": "our DFT code", "energy_above_hull_meV_per_atom": 0, "magnetic_order": "none"}, "notes_on_the_results": {"notes": ["Charges from +2 to −2 were calculated, in a supercell of 60 atoms whose images lie 10.5 Å apart. There, at one mean-value k-point, away from Γ, VASP relaxed ten defect structures with PBEsol, and then, with r²SCAN, the best at each charge that the defect held. A relaxation stops, often at its first step in the second functional, once it is predicted to gain under 4 meV more in the first or 8 meV in the second, and that gain is counted. One that runs out of steps may have up to 50 meV left. The size correction (after Kumagai and Oba) uses a static permittivity of 7.7 to 18.5 by axis. Of two sites it is on the one that is lowest at a charge of +2, by 0.05 eV in PBEsol. Its other charges were started only there, and on another site its levels may differ.", "VASP then ran HSE06 on five of the defect's structures and on the perfect cell, with the atoms held. Those are the states that were stable in r²SCAN or might become so, and the hybrid hasn't tested any other charge. The valence-band top is the perfect cell's highest level, moved by r²SCAN's step from its k-point to the true top, and the gap of 5.1 eV is HSE06's by our DFT code.", "The study in r²SCAN has these doubts. At a charge of −2, but for the move of the conduction-band bottom to HSE06's, electrons are bound hardly more deeply than in the perfect crystal, if at all, and may lie on the host. So that charge isn't counted. Whether a charge more negative than 0 is stable isn't known, since that turns on an energy that this method can't give. The hybrid ran only on its structures, so a level beside a charge of −2 isn't settled here either.", "As the Fermi level rises through the gap, the defect's charge seems to go from +2 to +1, then 0, then −2. (+2/+1) lies 1.57 eV above the valence-band top and 3.58 eV below the conduction-band bottom. (+1/0) lies 1.96 eV above the valence-band top and 3.19 eV below the conduction-band bottom. (0/−2) isn't settled, and came out 4.22 eV above the valence-band top and 0.92 eV below the conduction-band bottom. It takes more than one electron at once (negative U), and there the charge −1 lies 0.36 eV higher.", "Counting from the valence-band top, the study from r²SCAN's energies, in the same gap, has (+2/+1) at 1.45 eV; (+1/0) at 1.96 eV; (0/−2) at 4.11 eV. Not all of that study's levels are settled.", "At a charge of +2, its nearest Se (at first 1.70 Å away) moves about 0.6 Å outwards. At a charge of +1, with one unpaired electron and 95% of the atoms' spin on one Se and two O, its nearest Se (at first 1.70 Å away) moves about 0.15 Å inwards. At a charge of 0, its nearest Se (at first 1.70 Å away) moves about 0.3 Å inwards. At a charge of −2, its nearest Se (at first 1.70 Å away) moves about 0.4 Å inwards.", "HSE06 often makes so wide a gap too narrow, by a few tenths of an eV or, in the widest, by over 2 eV, so levels may lie further from one edge or both than is given, and one just inside the true gap may be missed."]}, "run_times": {"this_property": ["Our DFT code, r²SCAN single point (10 atoms, 60 k-points): 7 s on 4 vCPUs (AMD EPYC).", "Our DFT code, HSE06 single point with band energies (10 atoms, 36 k-points, bands at 2 k-points): 23 s on 16 vCPUs (AMD EPYC).", "Our DFT code, r²SCAN single point with band energies (10 atoms, 144 k-points, bands at 4 k-points): 6 s on 4 vCPUs (AMD EPYC).", "Our DFT code, r²SCAN DFPT Γ-point phonons, permittivity and Born charges with their ground state (10 atoms, 60 k-points, further k-points of its own for the field's response): 18 s on 16 vCPUs (AMD EPYC).", "pydefect, finite-size charge corrections, 17 runs: 2 to 3 s each on 4 vCPUs, summing to 39 s.", "Its runs, timed or not, include those on the perfect crystal, and the semilocal search for the defect's structures."]}}